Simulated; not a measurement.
{"material": "Hf0.75Zr0.25O2 with Si on 3.12% of the cation sites, stress-free", "series": ["Fluorite oxides with 1 Si on cation sites, in a cell of 32 formula units, stress-free: the host changes", "Hf0.75Zr0.25O2 with 1 X on cation sites, in a cell of 32 formula units, stress-free: the element X changes", "Hf0.75Zr0.25O2 with n Si on cation sites, in a cell of 32 formula units, stress-free: the number n changes"], "method": "Plane-wave PAW DFT in our DFT code, with static nuclei, in a neutral periodic cell of 32 formula units, Hf23Zr8SiO64. Structures were searched with the learned potential PET-MAD, which also proposed the steps, and relaxed on r²SCAN+rVV10's forces at the k-point (¼, ¼, ¼). Values in r²SCAN, PBEsol and LDA are each relaxed again in that functional, on its own lattice, and HSE06's are single points on the r²SCAN+rVV10 structures. Energies, gaps and charges are taken on four k-points that include Γ, after a search for lower electronic states, which also tries spin in the main method, and in the others if the gap is narrow. A gap is between the last filled and the first empty level there, a defect's included. The smooth cutoff is centred at 570 eV, or 510 eV in HSE06. The cell's edges are free and its angles held. The polar phase's long axis is a, its polar and spacer layers alternate along b, and its polar axis is c. Space groups are those of the pure oxides. The starting state was tested for a plateau by relaxing its atoms further, towards 0.001 eV/Å, and then its cell if they moved, and any fall of over 0.5 meV per formula unit was kept. The reversed states and any minimum on a route weren't tested so. The cations are in one fixed quasi-random arrangement. Coordinations are Hoppe's effective ones, with their weighted bond lengths. The dopants' and vacancies' sites aren't searched again in the reversed state, so it can differ in energy. Uniform reversal is a climbing elastic band on which the rows of anions along c are held in step, as is the ions' net shift along a and b. The atoms are otherwise free. A barrier is its top over the starting state. That top wasn't tested for a second unstable direction, so a lower way may lie beside it. The polarisation is half the charge that a reversal moves along c, by Berry phases. Those phases, and the images' and the reversed state's energies, are at (¼, ¼, ¼). The steepest slope is the field along c at which the band's own path would run downhill throughout. Nothing is relaxed in a field, so it only estimates the intrinsic coercive field. Real films switch by nuclei and moving walls, at lower fields. The free path holds no atoms, and its barrier depends on the cell's size. It was searched with PET-MAD, on which its way between the saddles rests. The other methods have only the saddle that is highest in the main one.", "known_errors": ["The checks against measurements give mean differences, for r²SCAN+rVV10 unless another method is named. Our marks were set beforehand. A value's is in brackets, and changes between compositions or stresses have to be within 50% of their size, with 80% going the right way.", "The polarisation by the tetragonal route, against spontaneous ones inferred from Y-doped HfO2 films: 12% off on 3 values (mark 20%). This met our marks.", "That polarisation, against √3 times the remanent one of (111) HfO2 films with Ce, Y or Zr: 2.1 times as large on 5 values (mark 20%); the changes are 46% off; 2 of 2 go the right way. This missed our marks. A remanent value counts only the part of a film that is polar and switches.", "The steepest slope of a uniform reversal's energy against its polarisation, on the route where it's least, against the coercive fields along c of (111) HfO2 films with Ce, Y or Zr: 7.7 times as large on 5 values (mark 50%). This missed our marks. Films switch by nuclei and moving walls.", "Barriers have no measured values. Other dopants weren't checked, nor the effects of vacancies or strain.", "VASP's r²SCAN+rVV10 differs by 4% on 22 barriers (of 74 meV per formula unit on average).", "In undoped crystals, on 24 barriers (of 106 meV per formula unit on average), the differences from the RPA are 5% for r²SCAN+rVV10, 7% for r²SCAN, 5% for PBEsol, 9% for LDA and 12% for HSE06.", "The free path is searched twice, the second time harder, and the lower sound one is kept. ", "Our DFT code warns that the Berry phases' mesh is coarse, but 2×2×4 k-points changed 15 polarisations by 0.3% at most.", "Another quasi-random arrangement of the dopants changed 48 uniform barriers by 11% on average, and 37 meV per formula unit at most."], "starting_state": {"r²SCAN+rVV10": {"a_b_c_A": [5.256, 5.014, 5.041], "volume_per_cation_site_A3": 33.21, "by_element": {"Si": {"coordination": 5.3, "bond_A": 1.816, "bader_charge_e": 3.29}, "Hf": {"coordination": 6.6, "bond_A": 2.124, "bader_charge_e": 2.73}, "Zr": {"coordination": 6.7, "bond_A": 2.142, "bader_charge_e": 2.69}, "O": {"coordination": 3.3, "bond_A": 2.109, "bader_charge_e": -1.37}}, "mean_anion_shifts_from_fluorite_A": {"tetragonal_along_a": 0.374, "polar_along_c": 0.26, "antipolar_along_c": 0.278}}, "gap_eV": {"r²SCAN+rVV10": 4.62, "HSE06": 5.77}}, "uniform_reversal": {"by the tetragonal structure": {"motion": "The threefold oxygens go back through their fluorite sites, and the same layers end polar.", "barrier_meV_per_formula_unit": {"r²SCAN+rVV10": 31.3, "r²SCAN": 27.9, "PBEsol": 36.0, "LDA": 36.5, "HSE06": 26.9}, "polarisation_uC_per_cm2": {"r²SCAN+rVV10": 48.4, "r²SCAN": 45.9, "PBEsol": 49.1, "LDA": 51.9}, "steepest_slope_as_a_field_there_and_back_MV_per_cm": {"r²SCAN+rVV10": [10.8, 9.4], "r²SCAN": [9.1, 8.4], "PBEsol": [12.8, 11.5], "LDA": [13.6, 12.1]}, "reversed_state's_energy_meV_per_formula_unit": {"r²SCAN+rVV10": -2.1, "r²SCAN": -2.2, "PBEsol": -1.7, "LDA": -1.6}, "r²SCAN+rVV10": {"tetragonal_minimum": "a distorted one, in which only 48% of the Hf and Zr that could have eight bonds keep them", "anions'_mean_travel_against_the_cations_A": 0.518, "effective_charge_of_an_anion_over_that_travel_e": -1.94, "images": {"charge_switched_uC_per_cm2": [0.0, 5.9, 13.3, 23.5, 29.8, 38.4, 47.1, 58.3, 71.6, 76.6, 82.9, 90.3, 96.8], "energy_meV_per_formula_unit": [0.0, 9.5, 22.4, 31.4, 29.0, 19.0, 11.0, 18.4, 26.8, 25.0, 18.2, 6.7, -2.1], "largest_force_left_eV_per_A": 0.04}}, "top": {"r²SCAN+rVV10": {"a_b_c_A": [5.239, 5.048, 5.057], "volume_per_cation_site_A3": 33.44, "by_element": {"Si": {"coordination": 4.0, "bond_A": 1.681, "bader_charge_e": 3.3}, "Hf": {"coordination": 6.2, "bond_A": 2.114, "bader_charge_e": 2.73}, "Zr": {"coordination": 6.4, "bond_A": 2.134, "bader_charge_e": 2.7}, "O": {"coordination": 3.0, "bond_A": 2.091, "bader_charge_e": -1.37}}, "mean_anion_shifts_from_fluorite_A": {"tetragonal_along_a": 0.336, "polar_along_c": 0.129, "antipolar_along_c": 0.11}}, "gap_eV": {"r²SCAN+rVV10": 4.59, "HSE06": 5.75}}}, "with the layers changing roles": {"motion": "The spacer layers turn polar as the polar ones turn into spacers. Halfway is the Pbcn structure, or the tetragonal one where the antipolar shift vanishes.", "barrier_meV_per_formula_unit": {"r²SCAN+rVV10": 66.3, "r²SCAN": 42.2, "PBEsol": 66.7, "LDA": 107.5, "HSE06": 31.0}, "HSE06_along_the_band": {"about": "The r²SCAN+rVV10 top is image 8, where the start is 0. HSE06 was run on each inner image whose r²SCAN+rVV10 energy over the start is positive and exceeds 80% of HSE06's at that top, and its highest counts as its top. Its own path wasn't relaxed.", "energy_by_image_meV_per_formula_unit": {"2": 22.1, "3": 29.8, "4": 24.4, "5": 7.6, "6": -3.3, "7": 8.7, "8": 26.6, "9": 31.0, "10": 22.0}}, "another_way": "In r²SCAN+rVV10 this band keeps an antipolar shift halfway, as the Pbcn structure does. A second band to the same state, begun by the tetragonal structure, has a barrier of 43.5 meV per formula unit. So this route's other values aren't for the lowest way to that state.", "polarisation_uC_per_cm2": {"r²SCAN+rVV10": 48.7, "r²SCAN": 46.3, "PBEsol": 49.4, "LDA": 52.2}, "steepest_slope_as_a_field_there_and_back_MV_per_cm": {"r²SCAN+rVV10": [13.4, 13.5], "r²SCAN": [10.5, 10.6], "PBEsol": [13.2, 13.1], "LDA": [18.1, 18.2]}, "reversed_state's_energy_meV_per_formula_unit": {"r²SCAN+rVV10": -1.4, "r²SCAN": -1.0, "PBEsol": -1.1, "LDA": -1.5}, "antipolar_shift_near_halfway_A": {"r²SCAN+rVV10": 0.38, "r²SCAN": 0.39, "PBEsol": 0.38, "LDA": 0.36}, "r²SCAN+rVV10": {"anions'_mean_travel_against_the_cations_A": 0.521, "effective_charge_of_an_anion_over_that_travel_e": -1.94, "images": {"charge_switched_uC_per_cm2": [0.0, 10.0, 20.1, 29.3, 36.5, 43.9, 48.4, 52.7, 60.4, 67.5, 76.8, 87.4, 97.5], "energy_meV_per_formula_unit": [0.0, 13.3, 41.0, 60.2, 65.0, 59.8, 56.3, 60.6, 66.5, 61.0, 40.7, 12.0, -1.4], "largest_force_left_eV_per_A": 0.04}}, "top": {"r²SCAN+rVV10": {"a_b_c_A": [5.514, 4.977, 5.114], "volume_per_cation_site_A3": 35.09, "by_element": {"Si": {"coordination": 5.7, "bond_A": 1.828, "bader_charge_e": 3.31}, "Hf": {"coordination": 5.8, "bond_A": 2.082, "bader_charge_e": 2.74}, "Zr": {"coordination": 5.7, "bond_A": 2.099, "bader_charge_e": 2.7}, "O": {"coordination": 2.8, "bond_A": 2.071, "bader_charge_e": -1.37}}, "mean_anion_shifts_from_fluorite_A": {"tetragonal_along_a": 0.492, "polar_along_c": -0.071, "antipolar_along_c": 0.317}}, "gap_eV": {"r²SCAN+rVV10": 5.09, "HSE06": 6.24}}}, "across the cation planes": {"motion": "The threefold oxygens go on through a plane of cations, by the Pbcm structure. That moves charge the opposite way to the other two routes.", "barrier_meV_per_formula_unit": {"r²SCAN+rVV10": 170.1, "r²SCAN": 181.8, "PBEsol": 165.3, "LDA": 159.9, "HSE06": 199.9}, "polarisation_uC_per_cm2": {"r²SCAN+rVV10": 73.2, "r²SCAN": 74.9, "PBEsol": 72.7, "LDA": 72.0}, "steepest_slope_as_a_field_there_and_back_MV_per_cm": {"r²SCAN+rVV10": [18.8, 19.5], "r²SCAN": [19.8, 20.0], "PBEsol": [22.3, 18.9], "LDA": [20.2, 20.1]}, "reversed_state's_energy_meV_per_formula_unit": {"r²SCAN+rVV10": -1.2, "r²SCAN": -1.4, "PBEsol": -0.9, "LDA": -0.8}, "r²SCAN+rVV10": {"anions'_mean_travel_against_the_cations_A": 0.742, "effective_charge_of_an_anion_over_that_travel_e": -2.04, "images": {"charge_switched_uC_per_cm2": [0.0, 8.1, 20.4, 35.1, 53.4, 73.2, 93.4, 111.6, 126.1, 138.4, 146.4], "energy_meV_per_formula_unit": [0.0, 9.7, 50.1, 101.0, 148.8, 170.0, 148.0, 100.3, 47.5, 8.2, -1.2], "largest_force_left_eV_per_A": 0.04}}, "top": {"r²SCAN+rVV10": {"a_b_c_A": [5.271, 4.96, 4.969], "volume_per_cation_site_A3": 32.48, "by_element": {"Si": {"coordination": 3.9, "bond_A": 1.687, "bader_charge_e": 3.26}, "Hf": {"coordination": 6.1, "bond_A": 2.113, "bader_charge_e": 2.72}, "Zr": {"coordination": 6.2, "bond_A": 2.126, "bader_charge_e": 2.68}, "O": {"coordination": 2.9, "bond_A": 2.078, "bader_charge_e": -1.36}}, "mean_anion_shifts_from_fluorite_A": {"tetragonal_along_a": 0.371, "polar_along_c": 0.622, "antipolar_along_c": 0.622}}, "gap_eV": {"r²SCAN+rVV10": 4.52, "HSE06": 5.57}}}}, "easiest_uniform_route": {"r²SCAN+rVV10": "by the tetragonal structure", "r²SCAN": "by the tetragonal structure", "PBEsol": "by the tetragonal structure", "LDA": "by the tetragonal structure", "HSE06": "by the tetragonal structure", "note": "r²SCAN+rVV10 counts the second band with the layers changing roles. The other methods have only the first bands."}, "lowest_free_path_found": {"search": "PET-MAD relaxed 14 paths, towards 3 reversed states. The one that was kept, by its r²SCAN+rVV10 top, began as the route by the tetragonal structure, taken as a moving front. It has 3 high summits in PET-MAD, of which r²SCAN+rVV10 refined 1. No path began from the second, lower band with the layers changing roles, which might have led to a lower one.", "barrier_meV_per_formula_unit": {"r²SCAN+rVV10": 20.9, "r²SCAN": 18.8, "PBEsol": 25.0, "LDA": 24.4, "HSE06": 17.5}, "r²SCAN+rVV10": {"barrier_eV_per_cell": 0.67, "barrier_over_the_lowest_uniform_one": 0.67, "rows_of_oxygen_at_the_top": {"under a fifth of the way": 1, "on their way": 7, "over four fifths of the way": 0}}, "top": {"r²SCAN+rVV10": {"a_b_c_A": [5.224, 5.047, 5.059], "volume_per_cation_site_A3": 33.35, "by_element": {"Si": {"coordination": 4.0, "bond_A": 1.673, "bader_charge_e": 3.31}, "Hf": {"coordination": 6.3, "bond_A": 2.117, "bader_charge_e": 2.73}, "Zr": {"coordination": 6.4, "bond_A": 2.138, "bader_charge_e": 2.7}, "O": {"coordination": 3.1, "bond_A": 2.094, "bader_charge_e": -1.37}}, "mean_anion_shifts_from_fluorite_A": {"tetragonal_along_a": 0.323, "polar_along_c": 0.11, "antipolar_along_c": 0.092}}, "gap_eV": {"r²SCAN+rVV10": 4.75, "HSE06": 5.92}}}, "changes": {"from": "Hf0.75Zr0.25O2, stress-free", "the barrier to uniform reversal by the tetragonal structure, in meV per formula unit": {"r²SCAN+rVV10": -42.1, "r²SCAN": -44.6, "LDA": -30.8, "HSE06": -42.8, "methods_agree_on_the_sign": "yes"}, "the barrier to uniform reversal with the layers changing roles, in meV per formula unit": {"r²SCAN+rVV10": -28.3, "r²SCAN": -24.7, "PBEsol": -26.3, "LDA": -31.4, "HSE06": -21.9, "methods_agree_on_the_sign": "yes"}, "the barrier to uniform reversal across the cation planes, in meV per formula unit": {"r²SCAN+rVV10": 12.3, "r²SCAN": 10.2, "PBEsol": 4.0, "LDA": 2.8, "HSE06": 9.2, "methods_agree_on_the_sign": "yes"}, "the barrier on the lowest free path found, in meV per formula unit": {"methods_agree_on_the_sign": "yes", "note": "The two paths lead to different reversed states, by different routes, which the methods can rank differently."}, "the polarisation that reverses by the tetragonal structure, in μC/cm²": {"r²SCAN+rVV10": -5.4, "r²SCAN": -6.2, "PBEsol": -5.3, "LDA": -4.8, "methods_agree_on_the_sign": "yes"}, "the polarisation that reverses across the cation planes, in μC/cm²": {"r²SCAN+rVV10": 5.4, "r²SCAN": 6.0, "PBEsol": 5.4, "LDA": 4.9, "methods_agree_on_the_sign": "yes"}}, "r²SCAN+rVV10_structure_at_the_top_by_the_tetragonal_structure": {"cell_A": [[10.479, 0.0, 0.0], [0.0, 10.096, 0.0], [0.0, 0.0, 10.113]], "fractional_positions": {"Si": "0.0017 0.9954 0.0268", "Hf": "0.0083 0.0094 0.5132; 0.9926 0.2368 0.7775; 0.0007 0.4985 0.5155; 0.9958 0.7502 0.2624; 0.2417 0.9918 0.7596; 0.2656 0.2405 0.0160; 0.2585 0.2426 0.5124; 0.2273 0.4938 0.7636; 0.2533 0.7405 0.5063; 0.5071 0.0018 0.0020; 0.4948 0.2540 0.2573; 0.4886 0.2566 0.7498; 0.5106 0.5086 0.9957; 0.5106 0.5107 0.4992; 0.4897 0.7432 0.2504; 0.4889 0.7443 0.7465; 0.7368 0.0036 0.2561; 0.7343 0.0158 0.7540; 0.7422 0.2577 0.9998; 0.7610 0.2502 0.5006; 0.7469 0.5155 0.7525; 0.7579 0.7581 0.0143; 0.7695 0.7532 0.5138", "Zr": "0.9937 0.2357 0.2534; 0.9989 0.4948 0.0166; 0.0003 0.7558 0.7753; 0.2502 0.0015 0.2586; 0.2381 0.5014 0.2661; 0.2607 0.7355 0.0046; 0.5064 0.0041 0.5039; 0.7463 0.5065 0.2532", "O": "0.1571 0.1503 0.1570; 0.1066 0.1407 0.4001; 0.1456 0.1402 0.6563; 0.0779 0.0925 0.9158; 0.0832 0.3982 0.1710; 0.1677 0.3995 0.4281; 0.0724 0.3940 0.6720; 0.1494 0.3583 0.9070; 0.1468 0.6468 0.1490; 0.1009 0.6349 0.3958; 0.1473 0.6391 0.6469; 0.1031 0.6122 0.8951; 0.0795 0.9082 0.1443; 0.1629 0.8885 0.4012; 0.0841 0.8963 0.6572; 0.1665 0.8521 0.8811; 0.4050 0.1186 0.1335; 0.3560 0.1208 0.3830; 0.3950 0.1195 0.6323; 0.3423 0.1072 0.8885; 0.3352 0.3585 0.1660; 0.4134 0.3610 0.4121; 0.3278 0.3564 0.6665; 0.4104 0.3545 0.9136; 0.3970 0.6120 0.1296; 0.3562 0.6218 0.3799; 0.3935 0.6164 0.6248; 0.3562 0.6070 0.8783; 0.3374 0.8629 0.1430; 0.4133 0.8659 0.3911; 0.3377 0.8641 0.6421; 0.4166 0.8572 0.8965; 0.6518 0.1295 0.1245; 0.6049 0.1312 0.3739; 0.6431 0.1435 0.6250; 0.5906 0.1374 0.8765; 0.5910 0.3831 0.1368; 0.6596 0.3849 0.3907; 0.5813 0.3989 0.6479; 0.6547 0.3963 0.8886; 0.6461 0.6297 0.1253; 0.6073 0.6360 0.3742; 0.6455 0.6403 0.6276; 0.6050 0.6444 0.8777; 0.5871 0.8879 0.1557; 0.6706 0.8967 0.4181; 0.5826 0.8989 0.6641; 0.6736 0.9064 0.9165; 0.9084 0.0921 0.1221; 0.8571 0.1140 0.3788; 0.8945 0.1223 0.6346; 0.8360 0.1399 0.8733; 0.8404 0.3521 0.1502; 0.9159 0.3578 0.4014; 0.8315 0.3739 0.6416; 0.8995 0.3746 0.8981; 0.8977 0.6145 0.1409; 0.8545 0.6150 0.3896; 0.8996 0.6250 0.6409; 0.8525 0.6349 0.8871; 0.8286 0.8430 0.1858; 0.9234 0.8557 0.4244; 0.8354 0.8616 0.6784; 0.9261 0.8780 0.9428"}}, "run_times": ["tighter r²SCAN+rVV10 relaxations of the phases in our DFT code, 6 runs (96 atoms): 61 to 349 s each on 8 vCPUs (AMD EPYC 9755).", "one route's r²SCAN+rVV10 relaxations and elastic bands in our DFT code, with starts and steps from PET-MAD, 5 runs (96 atoms): 886 to 1,436 s each on 8 vCPUs (AMD EPYC 9755, Intel Xeon 6975P-C).", "a search for paths with PET-MAD, and its r²SCAN+rVV10 saddles in our DFT code, 2 runs (96 atoms): 807 to 1,586 s each on 16 vCPUs (AMD EPYC 9755, Intel Xeon 6975P-C).", "r²SCAN+rVV10 single points in our DFT code, with a search for lower electronic states and Bader charges (96 atoms): 2,584 s on 8 vCPUs (AMD EPYC 9755).", "the phases, bands and saddle relaxed again in r²SCAN, in our DFT code, with steps from PET-MAD (96 atoms): 2,941 s on 8 vCPUs (AMD EPYC 9755).", "tighter r²SCAN relaxations of the phases in our DFT code (96 atoms): 336 s on 8 vCPUs (AMD EPYC 9755).", "r²SCAN single points in our DFT code, with a search for lower electronic states (96 atoms): 985 s on 8 vCPUs (AMD EPYC 9755).", "the phases, bands and saddle relaxed again in PBEsol, in our DFT code, with steps from PET-MAD (96 atoms): 2,155 s on 8 vCPUs (AMD EPYC 9755).", "tighter PBEsol relaxations of the phases in our DFT code (96 atoms): 270 s on 8 vCPUs (AMD EPYC 9755).", "PBEsol single points in our DFT code, with a search for lower electronic states (96 atoms): 319 s on 8 vCPUs (AMD EPYC 9755).", "the phases, bands and saddle relaxed again in LDA, in our DFT code, with steps from PET-MAD (96 atoms): 2,590 s on 8 vCPUs (AMD EPYC 9755).", "tighter LDA relaxations of the phases in our DFT code (96 atoms): 268 s on 8 vCPUs (AMD EPYC 9755).", "LDA single points in our DFT code, with a search for lower electronic states (96 atoms): 252 s on 8 vCPUs (AMD EPYC 9755).", "HSE06 single points in our DFT code, with a search for lower electronic states, 2 runs (96 atoms): 77 to 79 s each on one H100.", "r²SCAN+rVV10 single points in our DFT code, with a search for lower electronic states and Berry phases (96 atoms): 2,412 s on 8 vCPUs (AMD EPYC 9755).", "r²SCAN single points in our DFT code, with a search for lower electronic states and Berry phases (96 atoms): 2,783 s on 8 vCPUs (AMD EPYC 9755).", "PBEsol single points in our DFT code, with a search for lower electronic states and Berry phases (96 atoms): 948 s on 8 vCPUs (AMD EPYC 9755).", "LDA single points in our DFT code, with a search for lower electronic states and Berry phases (96 atoms): 667 s on 8 vCPUs (AMD EPYC 9755).", "r²SCAN+rVV10 single points in our DFT code, with a search for lower electronic states (96 atoms): 242 s on 8 vCPUs (AMD EPYC 9755)."]}